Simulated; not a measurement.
{"property": "binding of a point defect to a dislocation", "host": "BN", "host_structure": "zinc-blende", "dislocation": "perfect screw dislocation", "burgers_vector": "1/2⟨110⟩, 2.55 Å long", "line": "⟨110⟩", "form": "another bonding, which relaxed from the start 'shuffle set, in the middle of a six-membered ring' (rings as seen along the line)", "defect": "Ge in place of B", "series": ["Substitutes for B, and its vacancy, at the perfect screw dislocation (glide set) in c-BN, by defect", "Ge in place of B at the dislocations of c-BN, by dislocation"], "definition": "The defect's energy in the perfect crystal less that at its best place found at the core, each over the same cell without it, so that a positive value means attraction. The defect is defined by the atoms added and removed, and may take any shape. The main value has the Fermi level at the middle of each method's own gap, and on each side the charge that HSE06 makes stable there, among those found. The cores' own bands keep their filling.", "cell": "A periodic cell of 576 atoms, 10.2 Å long along the line, has two straight dislocations of opposite sign. Each lies 13 Å from the nearest other, and the cell was strained to cancel its mean stress, except along the line. They were begun undissociated, and the cell is too small for widely split partials. One dislocation takes the defect.", "method": "Plane-wave PAW DFT in our DFT code, at 0 K, with no vibrations or spin–orbit coupling. Every run has a cutoff of 330 eV (the middle of its fade, and below the program's default for many elements) and Gaussian smearing of 0.01 eV. r²SCAN relaxed the structures, at its own lattice. The values in HSE06 and a dielectric-dependent r²SCAN hybrid (22.4% exact exchange, which is 1/ε∞ in r²SCAN) are single points on those. Each supercell's energy follows our DFT code's search for lower electronic states, magnetic ones included. The reference is a perfect supercell of 576 atoms with the same length along the line. Forces are under 0.02 eV/Å, at the k-point (¼, ¼, ¼). Charged cells have Kumagai and Oba's correction, with r²SCAN's static permittivity (a mean of 6.9), and the two cells are aligned by the potential at the atoms farthest from the cores. A charge counts only where our own test finds its carriers bound to the defect, and not spread through the cell or along a core. A carrier that only a hybrid's own relaxation would trap is missed.", "search": "At the core the learned potential PET-MAD made 53 relaxations, from unlike sites and from random leaps. At each charge of the main search another learned potential relaxed 28 starts. DFT relaxed 16 structures: the lowest of those and some sites picked for their strain or bonding, and at other charges its own lowest and some with a bond opened. The perfect crystal was searched likewise, with 3 in DFT.", "known_errors": "This kind of calculation missed its small check against measurements. In Si, r²SCAN binds neutral O 44% and neutral B 90% more strongly than measured, and neutral Au 53% more weakly, though measurements average over sites. A weaker check of sites, mostly against images of nitride alloys, passed with 9 of 10: in eight cases in GaN, AlN and diamond (four from one experiment) r²SCAN puts the solute on the observed side of the core, as its size alone would, and in GaN it picks the dislocation that gathers more Al, but not the one that gathers more Mg. Binding energies in other hosts, and the charge levels, are unchecked. In 15 repeats, a cell with 1.8 times the atoms changed r²SCAN's binding by 0.025 eV (3%) on average, and by up to 0.08 eV (20%) for a charged dopant in GaAs. In 5, a longer line changed it by 0.016 eV (1%) on average. In 29 random cases, two searches from different seeds, one twice as wide and neither with exchanges of atoms, gave main values within 0.05 eV in 25. For a vacancy and an interstitial in SiC they differed by 0.6 and 0.7 eV (19 and 66%). In 6 cases the energy at some charge differed by over 0.1 eV, so the other charges and the levels are less sure. On 67 bindings in 14 semiconductors, r²SCAN in VASP differed by 0.024 eV (2%) on average, and at most by 0.18 eV (43%), for Cu in InP. That leaves out five in which VASP ended in another spin state, and those in which it gave no value. In 58 tests of r²SCAN, PBEsol and RPBE on small cells, these settings gave forces within 0.5% of those at 600 eV with the default cores.", "charge": {"at_the_core": 1, "in_the_perfect_crystal": 1}, "binding_energy_eV": {"r²SCAN": 1.13, "HSE06": 1.15, "dielectric-dependent r²SCAN hybrid": 1.16}, "agreement": "All find attraction. They span 0.03 eV, or 3% of their mean size.", "by_charge": {"+1": {"r²SCAN at the core": "4 N at 1.72–1.81 Å, 0.0 μB", "r²SCAN in the perfect crystal": "4 N at 1.76 Å, 0.0 μB", "binding_eV": {"r²SCAN": 1.13, "HSE06": 1.15}}, "0": {"r²SCAN at the core": "4 N at 1.71–1.83 Å, 1.0 μB", "r²SCAN in the perfect crystal": "leaves electrons in a band"}, "−1": {"r²SCAN at the core": "4 N at 1.70–1.86 Å, 0.0 μB", "r²SCAN in the perfect crystal": "leaves electrons in a band"}, "−3": {"r²SCAN at the core": "leaves electrons in a band", "r²SCAN in the perfect crystal": "not calculated"}}, "charge_levels": {"about": "Transitions between the charges that count, in eV above the perfect crystal's valence edge, so with no shallow, hydrogen-like ones. HSE06 has only the charges that r²SCAN makes stable, or nearly so, in or near its gap, at the core or in the crystal. The core's are given only within the window in which the clean core stays neutral, as judged by the clean array's bands and by opening or forming a bond to trap two carriers, with like trials of one.", "r²SCAN": {"crystal's_gap": 5.0, "in_the_perfect_crystal": "none found", "window": [1.66, 3.68], "at_the_core": {"+1/0": 2.95, "0/−1": 3.03}, "binding_eV_with_the_Fermi_level_at_the_window's_ends": [1.13, 2.52]}, "HSE06": {"crystal's_gap": 5.79, "in_the_perfect_crystal": "none found", "window": [1.71, 4.51], "at_the_core": {"+1/−1": 3.57}, "binding_eV_with_the_Fermi_level_at_the_window's_ends": [1.15, 3.02]}}, "by_place": {"about": "r²SCAN's binding at each unlike place that it relaxed, with the charge +1 there and in the perfect crystal.", "columns": ["x from the core's middle (Å)", "y", "the clean site's volume (% over the crystal's)", "nearest atoms", "binding (eV)"], "rows": [[1.9, 0.2, 1.1, "4 N at 1.72–1.81 Å", 1.13], [1.0, 2.3, 4.6, "4 N at 1.72–1.82 Å", 0.88], [2.7, -1.9, 0.5, "4 N at 1.76–1.77 Å", 0.63], [6.4, -6.0, 0.3, "4 N at 1.76 Å", 0.13, "between the dislocations"], [-2.6, 0.3, -1.1, "4 N at 1.75–1.81 Å", -0.08], [-0.5, 0.3, 11.2, "3 N at 1.63–1.76 Å", -1.19]]}, "structures_in_r²SCAN": {"about": "Of the main states. Atoms are given in Å from the guest, with z along the line, and at the core y normal to {111}. The crystal's nearest neighbours are 1.56 Å apart. A Löwdin charge depends on its basis, and suits only a comparison of the two places.", "clean_core": {"period_ang": 2.55, "in_5.11_ang_of_line": {"rings_of_3_4_5_or_7_atoms": {}, "atoms_without_their_four_usual_neighbours": {"B bonded to 3 N": 2, "N bonded to 3 B": 2}}, "shortest_and_longest_bonds_ang": {"B–N": [1.35, 1.72]}, "least_and_greatest_bond_angle_deg": [99, 122]}, "at_the_core": {"ang_from_the_core's_middle": 1.9, "clean_site's_Voronoi_volume_percent_over_the_crystal's": 1.1, "clean_site's_neighbours": {"N": 4}, "electron's_potential_energy_at_the_clean_site_over_the_far_atoms'_eV": 0.36, "nearest_atoms": "4 N at 1.72–1.81 Å", "ang_off_its_site": 0.06, "host_atoms_that_moved_over_0.3_bonds": 0, "Lowdin_charge_e": 1.44, "moment_added_to_the_cell_muB": 0.0, "charge_correction_eV": 0.16, "atoms": ["Ge 0.00 0.00 0.00", "N -1.54 -0.70 -0.33", "N 0.92 -0.59 1.38", "N -0.08 1.74 0.45", "N 0.89 -0.62 -1.45", "B -0.87 2.19 -0.71", "B 0.85 -2.15 1.09", "B -2.56 0.16 -0.22", "B 0.05 -0.06 -2.61", "B 2.30 -0.02 -1.26", "B 1.45 2.15 0.35", "B 0.05 -0.02 2.64", "B -1.46 -2.16 -0.49", "N -0.04 1.54 -2.17", "B 2.31 0.00 1.36", "N -1.30 -0.59 2.29", "B 0.84 -2.17 -1.53"]}, "in_the_perfect_crystal": {"nearest_atoms": "4 N at 1.76 Å", "ang_off_its_site": 0.0, "host_atoms_that_moved_over_0.3_bonds": 0, "Lowdin_charge_e": 1.42, "moment_added_to_the_cell_muB": 0.0, "charge_correction_eV": 0.16, "atoms": ["Ge 0.00 0.00 0.00", "N 0.83 -0.59 -1.43", "N 0.83 -0.59 1.43", "N 0.00 1.76 0.00", "N -1.66 -0.59 0.00", "B 0.01 0.00 -2.62", "B 0.01 0.00 2.62", "B -0.75 2.15 -1.31", "B -2.28 0.00 -1.31", "B -0.75 2.15 1.31", "B -2.28 0.00 1.31", "B 1.51 2.15 0.00", "B -1.52 -2.14 0.00", "B 2.27 0.00 -1.31", "B 2.27 0.00 1.31", "B 0.76 -2.14 -1.31", "B 0.76 -2.14 1.31"]}}, "run_times": ["r²SCAN relaxation of the host alone in the dipole's cell, with a search for lower electronic states, in our DFT code (576 atoms): 15 s on one H100.", "a search of a defect's sites and shapes, with the learned potential PET-MAD, 2 runs (576 atoms): 310 to 571 s each on 16 vCPUs (AMD EPYC, Intel Xeon).", "r²SCAN relaxation of the defect in the dipole's cell, with a search for lower electronic states, in our DFT code, 16 runs (576 atoms): 15 to 41 s each on one H100.", "relaxations with a learned potential, and not DFT, 7 runs (576 atoms): 6 to 13 s each on one shared H100.", "r²SCAN relaxation of the host after the guest has left, in the dipole's cell, with a search for lower electronic states, in our DFT code, 2 runs (576 atoms): 20 to 23 s each on one H100.", "HSE06 single point of the defect in the dipole's cell, with a search for lower electronic states, in our DFT code, 3 runs (576 atoms): 23 to 27 s each on one H100.", "HSE06 single point of the host alone in the dipole's cell, with a search for lower electronic states, in our DFT code (576 atoms): 22 s on one H100.", "r²SCAN relaxation of carriers that the clean core traps, in the dipole's cell, with a search for lower electronic states, in our DFT code, 8 runs (576 atoms): 23 to 86 s each on one H100.", "HSE06 single point of carriers that the clean core traps, in the dipole's cell, with a search for lower electronic states, in our DFT code (576 atoms): 24 s on one H100.", "dielectric-dependent r²SCAN hybrid single point of the defect in the dipole's cell, with a search for lower electronic states, in our DFT code (576 atoms): 38 s on one H100.", "dielectric-dependent r²SCAN hybrid single point of the host alone in the dipole's cell, with a search for lower electronic states, in our DFT code (576 atoms): 36 s on one H100.", "r²SCAN relaxation of the host alone in the perfect supercell, with a search for lower electronic states, in our DFT code (576 atoms): 13 s on one H100.", "r²SCAN relaxation of the defect in the perfect supercell, with a search for lower electronic states, in our DFT code, 3 runs (576 atoms): 14 to 19 s each on one H100.", "HSE06 single point of the defect in the perfect supercell, with a search for lower electronic states, in our DFT code (576 atoms): 26 s on one H100.", "HSE06 single point of the host alone in the perfect supercell, with a search for lower electronic states, in our DFT code (576 atoms): 31 s on one H100.", "dielectric-dependent r²SCAN hybrid single point of the defect in the perfect supercell, with a search for lower electronic states, in our DFT code (576 atoms): 29 s on one H100.", "dielectric-dependent r²SCAN hybrid single point of the host alone in the perfect supercell, with a search for lower electronic states, in our DFT code (576 atoms): 41 s on one H100."]}